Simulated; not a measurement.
{"formula": "Hf2AuAl", "space_group": "Amm2", "property": "Bader charges", "method": {"name": "r²SCAN, with Bader's analysis of the density", "program": "our DFT code", "known_error": "In our tests on over 100 crystals, our DFT code's and VASP's mean charges of an element differed by 0.01 e in the median, and by about 0.3 e at most, in perchlorates, where our DFT code's match a calculation with all the electrons."}, "notes": ["Sites are numbered by element in the order of the structure's list, and are given only where an element's atoms differ by 0.05 e or more.", "A Bader charge is not an oxidation state: in a salt it's usually smaller, and in an alloy it also counts how the atoms share the space.", "Our own script averages the atoms' charges, and gives any maximum of the density on a bond between two like atoms of a non-metal or metalloid to those atoms.", "Electrons between the atoms, as in an electride, count as an atom's unless the density has a maximum there.", "The values leave out spin–orbit coupling."], "structure": {"cell": {"a": 4.212, "b": 3.324, "c": 11.004}, "sites": [["Hf", "2a", 0, 0, 0], ["Hf", "2b", 0.5, 0, 0.3332], ["Au", "2a", 0, 0, 0.7345], ["Al", "2b", 0.5, 0, 0.5943]], "relaxed_in": "r²SCAN", "starting_structure": "a calculated one from the Alexandria database"}, "values": {"mean_charges_e": {"Hf": 1.19, "Au": -2.36, "Al": -0.01}, "charges_of_unlike_sites_e": {"Hf1": 1.08, "Hf2": 1.29}, "mean_basin_volumes_Å3": {"Hf": 16.7, "Au": 27.6, "Al": 16.0}}, "ground_state": {"method": "r²SCAN", "program": "our DFT code", "energy_above_hull_meV_per_atom": 53, "magnetic_order": "none"}, "run_times": {"this_property": ["Our DFT code, r²SCAN single point with Bader charges (4 atoms, 3,000 k-points): 1.9 min on 4 vCPUs (Intel Xeon)."]}}